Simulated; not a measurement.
{"formula": "MnSc2ZrS6", "space_group": "R3", "property": "orbital make-up of the electronic states", "method": {"name": "r²SCAN, with Löwdin's projections of the states", "program": "our DFT code", "known_error": "In our tests on 61 crystals, our DFT code and VASP agreed within 0.05 eV on a centre and 1 point on a share nine times in ten, but another choice of orbitals often changes a share by 10 to 60% of itself, and typically moves a centre by 0.1 eV, or by 0.3 for an early metal's d and 0.7 for a metal's p."}, "notes": ["Our DFT code projects the states on free atoms' orbitals, made orthogonal by Löwdin's method, and our own script averages over energy, so counts and shares are approximate.", "A shell's centre is the mean energy of the middle 80% of its filled states, over all its element's atoms, and its marks are the means around their 10% and 90% points. Its count includes its share of the bonds, so a formally empty shell has one too.", "The shares of the highest filled and the lowest empty state are means over any states that are degenerate with them. Those within 0.3 eV can differ, since a flatter band nearby can outweigh that state.", "The rest of the states lies in shells that aren't named, such as most elements' outer s, or in no orbital, as between the atoms. Most metals' empty p shells aren't projected on, so their neighbours' counts and shares take in part of that weight.", "The d shell of Sc is wide enough to take in part of the neighbours' states, so its weight in the filled states can be too high.", "The remaining notes are on the crystal's structure and ground state.", "r²SCAN can choose the wrong magnetic order, or give one to a crystal that really has none."], "caution": "The crystal's structure or ground state is in some doubt; see the notes after the results.", "structure": {"cell": {"a": 6.429, "c": 17.606}, "sites": [["Mn", "3a", 0, 0, 0], ["Sc", "3a", 0, 0, 0.1949], ["Sc", "3a", 0, 0, 0.6965], ["Zr", "3a", 0, 0, 0.5048], ["S", "9b", -0.0028, 0.3084, 0.6009], ["S", "9b", 0.006, 0.6918, 0.1]], "relaxed_in": "r²SCAN", "starting_structure": "a calculated one from the Alexandria database"}, "values": {"filled_shells": {"Mn 3d": {"electrons_per_atom": 5.3, "centre_eV": -2.6, "lower_mark_eV": -4.0, "upper_mark_eV": -0.7}, "Sc 3d": {"electrons_per_atom": 1.6, "centre_eV": null, "lower_mark_eV": null, "upper_mark_eV": -1.2}, "Zr 4d": {"electrons_per_atom": 2.5, "centre_eV": null, "lower_mark_eV": null, "upper_mark_eV": -1.2}, "S 3p": {"electrons_per_atom": 4.8, "centre_eV": -2.57, "lower_mark_eV": -4.3, "upper_mark_eV": -0.9}}, "shares_within_0.3_eV_of_the_valence_band_top_percent": {"S 3p": 58, "Mn 3d": 27, "Sc 3d": 6, "Zr 4d": 5, "the rest": 4}, "shares_within_0.3_eV_of_the_conduction_band_bottom_percent": {"Zr 4d": 39, "Sc 3d": 38, "S 3p": 9, "Mn 3d": 7, "the rest": 7}, "shares_of_the_highest_filled_state_percent": {"S 3p": 61, "Mn 3d": 26, "Sc 3d": 5, "Zr 4d": 4, "the rest": 3}, "shares_of_the_lowest_empty_state_percent": {"Zr 4d": 41, "Sc 3d": 35, "S 3p": 8, "Mn 3d": 5, "the rest": 11}}, "ground_state": {"method": "r²SCAN", "program": "our DFT code", "energy_above_hull_meV_per_atom": 56, "magnetic_order": "antiferromagnetic"}, "notes_on_the_results": {"notes": ["Part of Sc 3d lies far down, among the s bands, which pull its lower mark down to −9.6 eV, and can pull its centre too, which comes out at −3.13 eV, so neither is given as a value.", "Part of Zr 4d lies far down, among the s bands, which pull its lower mark down to −10.2 eV, and can pull its centre too, which comes out at −3.60 eV, so neither is given as a value.", "Energies are from the valence-band top, and states are counted down to −12 eV, or −17 for Sc 3d, Zr 4d and S 3p. A shell may have gaps between its marks, so its centre is a mean and needn't be a level. Weight in a distant band can pull a mark far out, and the centre too.", "The remaining notes are on the crystal's structure and ground state.", "Without a U, the gap in r²SCAN of a compound with moments on an open d shell can be several times too narrow."]}, "run_times": {"this_property": ["Our DFT code, r²SCAN single point with density of states (20 atoms, 75 k-points, 600-point k-mesh for the density of states, spin-polarised): 3.9 min on 16 vCPUs (AMD EPYC)."]}}